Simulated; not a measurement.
{"formula": "La3Al", "space_group": "Pmmn", "property": "orbital make-up of the electronic states", "method": {"name": "r²SCAN, with Löwdin's projections of the states", "program": "our DFT code", "known_error": "In our tests on 61 crystals, our DFT code and VASP agreed within 0.05 eV on a centre and 1 point on a share nine times in ten, but another choice of orbitals often changes a share by 10 to 60% of itself, and typically moves a centre by 0.1 eV, or by 0.3 for an early metal's d and 0.7 for a metal's p."}, "notes": ["Our DFT code projects the states on free atoms' orbitals, made orthogonal by Löwdin's method, and our own script averages over energy, so counts and shares are approximate.", "A shell's centre is the mean energy of the middle 80% of its filled states, over all its element's atoms, and its marks are the means around their 10% and 90% points. Its count includes its share of the bonds, so a formally empty shell has one too.", "Energies are from the Fermi level, and states are counted down to −12 eV, or −17 for La 5d and Al 3p. A shell may have gaps between its marks, so its centre is a mean and needn't be a level. Weight in a distant band can pull a mark far out, and the centre too.", "Densities of states are of both spins, and are converged to about 5%, except beside narrow peaks and in dips. Those at the Fermi level are averaged over about 0.1 eV, so beside a steep edge they take in its tail.", "The rest of the states lies in shells that aren't named, such as most elements' outer s, or in no orbital, as between the atoms. Most metals' empty p shells aren't projected on, so their neighbours' counts and shares take in part of that weight.", "The d shell of La is wide enough to take in part of the neighbours' states, so its weight in the filled states and at the Fermi level can be too high.", "The f shell of La is empty in the free atom, so its count is mixed in from other states, and its weight in the filled states and at the Fermi level depends much on the projection."], "caution": "The crystal's structure or ground state is in some doubt; see the notes after the results.", "structure": {"origin_choice": 2, "cell": {"a": 5.464, "b": 7.151, "c": 6.287}, "sites": [["La", "2a", 0.25, 0.25, 0.1154], ["La", "4e", 0.25, 0.0027, 0.6889], ["Al", "2b", 0.25, 0.75, 0.1856]], "relaxed_in": "r²SCAN", "starting_structure": "a calculated one from the Alexandria database"}, "values": {"filled_shells": {"La 5d": {"electrons_per_atom": 2.3, "centre_eV": -1.18, "lower_mark_eV": -3.5, "upper_mark_eV": -0.2}, "La 4f": {"electrons_per_atom": 0.1, "centre_eV": -0.8, "lower_mark_eV": -2.2, "upper_mark_eV": -0.1}, "Al 3p": {"electrons_per_atom": 2.0, "centre_eV": -1.39, "lower_mark_eV": -2.1, "upper_mark_eV": -0.5}}, "states_at_the_fermi_level_per_eV_per_atom": 1.06, "mean_states_per_eV_per_atom_in_ranges_from_the_fermi_level": {"−1.5 to 0 eV": 1.15, "−0.3 to 0 eV": 1.09, "0 to 0.3 eV": 0.98, "0 to 1.5 eV": 1.32}, "shares_at_the_fermi_level_percent": {"La 5d": 74, "La 4f": 9, "Al 3p": 7, "the rest": 10}, "states_at_the_fermi_level_per_eV_per_atom_of_its_element": {"La 5d": 1.05, "La 4f": 0.13, "Al 3p": 0.3}}, "ground_state": {"method": "r²SCAN", "program": "our DFT code", "energy_above_hull_meV_per_atom": 26, "magnetic_order": "none"}, "notes_on_the_results": {"notes": ["Within 1.5 eV of the Fermi level the density of states, per eV and atom and averaged over about 0.1 eV, is highest (2.29) at the upper end of that range. Within 1.5 eV of the Fermi level it is lowest (0.93) at −0.95 eV.", "The remaining notes are on the crystal's structure and ground state.", "The crystal lies 26 meV per atom above another structure of this formula, one from the Materials Project in space group P6_3/mmc."]}, "run_times": {"this_property": ["Our DFT code, r²SCAN single point with density of states (8 atoms, 210 k-points, 1,188-point k-mesh for the density of states): 41 s on 16 vCPUs (Intel Xeon)."]}}